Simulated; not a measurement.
{"formula": "Cs2PaU2S6", "space_group": "C2/m", "property": "Bader charges", "method": {"name": "r²SCAN+rVV10, with Bader's analysis of the density", "program": "our DFT code", "known_error": "In our tests on over 100 crystals, our DFT code's and VASP's mean charges of an element differed by 0.01 e in the median, and by about 0.3 e at most, in perchlorates, where our DFT code's match a calculation with all the electrons."}, "notes": ["A Bader charge is not an oxidation state: in a salt it's usually smaller, and in an alloy it also counts how the atoms share the space.", "Our own script averages the atoms' charges, and gives any maximum of the density on a bond between two like atoms of a non-metal or metalloid to those atoms.", "The values leave out spin–orbit coupling.", "The remaining notes are on the crystal's structure and ground state.", "Few compounds of Pa have been made, so a missing competing phase is likelier than usual.", "A partly filled 5f shell has several states in r²SCAN, and a calculation can end in one that is up to 0.1 eV per atom above the lowest, with another gap and another ranking of the magnetic orders.", "The ground state's moments on protactinium and uranium are the spins alone, without the orbital moments that spin–orbit coupling brings. The real moments on protactinium and uranium, and their order, may be quite different, or they may vanish.", "r²SCAN puts the filled 5f levels of protactinium and uranium too high and the empty ones too low, so the real gap may be much wider than r²SCAN's.", "The ground state's two gaps alone don't show whether spin–orbit coupling has inverted the bands.", "With spin–orbit coupling a gap in r²SCAN+rVV10 is usually too narrow, unless the bands are inverted, so it needn't be nearer the real one than the gap without.", "r²SCAN+rVV10 can choose the wrong magnetic order, or give one to a crystal that really has none."], "caution": "The crystal's structure or ground state is in some doubt; see the notes after the results.", "values": {"mean_charges_e": {"Cs": 0.81, "Pa": 2.16, "U": 1.95, "S": -1.28}, "mean_basin_volumes_Å3": {"Cs": 37.9, "Pa": 20.6, "U": 21.3, "S": 32.9}}, "structure": {"cell": {"a": 7.07, "b": 12.209, "c": 8.559, "beta": 105.98}, "sites": [["Cs", "4g", 0, 0.1681, 0], ["Pa", "2c", 0, 0, 0.5], ["U", "4h", 0, 0.3343, 0.5], ["S", "4i", 0.2641, 0, 0.3166], ["S", "8j", 0.224, 0.164, 0.6824]], "relaxed_in": "r²SCAN+rVV10", "starting_structure": "a calculated one from the Alexandria database"}, "ground_state": {"method": "r²SCAN+rVV10", "program": "our DFT code", "energy_above_hull_meV_per_atom": 22, "magnetic_order": "ferromagnetic", "kind_of_order_is_decided_in_this_method": false}, "notes_on_the_results": {"notes": ["The basins leave out 5% of the cell, where the density is under 0.001 electrons per bohr³.", "The remaining notes are on the crystal's structure and ground state.", "The magnetic order is undecided, since the lowest states are too close to rank with confidence.", "The gap depends on the order: in r²SCAN+rVV10 and on the same k-points, another state, with opposed spins and no net moment, has a gap that is 0.09 eV wider."]}, "run_times": {"this_property": ["Our DFT code, r²SCAN+rVV10 single point with Bader charges (11 atoms, 108 k-points, spin-polarised): 73 s on 16 vCPUs (Intel Xeon)."]}}